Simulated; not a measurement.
{"series": "Scattering at Cu(111), with about 8 annealed adsorbed atoms on each nm²", "what_changes": "the element", "about": "These values are gathered from the members' own records, and the series may have further members that aren't given here. A pair of members is compared in the methods that have both. The methods disagree on it if two put it in opposite orders, each by more than any stated margin, and it's otherwise too close to tell if one is within that margin. Signs are counted likewise. A percentage is null where the mean size is within the margin. Agreement between methods doesn't show that they're right.", "quantities": [{"quantity": "drift_lost", "methods_and_checks": ["Plane-wave PAW DFT in the DFT code gave the probabilities with which the face reflects each Bloch state at the Fermi level of a half-infinite crystal into each other one. Boltzmann's equation then gave what that costs a current along the face, with the crystal's own band velocities and one mean free path for all states. Nothing is fitted. Structures were relaxed in r²SCAN (with rVV10 under a sheet), in cells about 1 nm wide, but for steps and ordered layers. A learned potential first relaxed any defects and roughness, and annealed or melted any cover that was laid at random, which may have ordered. All methods share those structures. Faces and their endings were chosen by their geometry, and not by their energies. drift_lost is 0 for a face that keeps every electron's velocity along it, and 1 for a diffuse one, and it passes 1 where electrons are turned back. One minus it is the specularity that gives a thick film the same resistivity under Fuchs' boundary condition on this crystal's own Fermi surface. That isn't the one that the free-electron formula would fit, nor the share that keeps its wavevector. The added resistivity times the thickness is for one such face on a film that is much thicker than the mean free path, and doesn't depend on that path. Both are means over the current's directions in the face, unless one is named. A point defect's cross-section is the rise in drift_lost over the flat bare face's, times the area for each defect. The atoms are frozen. Left out are roughness on scales beyond the cell, any conduction by surface states or by a covering layer itself, collisions while an electron lingers at the face, and a thin film's own quantised bands. This method missed its lab check. The main method differed from 14 measured rises in resistivity of thin single-crystal films, of 6 elemental metals, by a factor of 1.8 on average (all too low), with a guessed roughness or cover and the other face diffuse. In the one magnet it was over fourfold too low. It differed from 12 measured effects of covering or roughening a face by a factor of 2.0 on average, and on differences between one metal's covers did hardly better than predicting none. Nearly all of those measurements are from one laboratory. No compound has a firm check. Earlier calculations of scattering at faces missed too. For adsorbates in eight small cells, a cutoff of 570 eV, a thicker slab and a denser self-consistent mesh each moved drift_lost by at most 1.5%, four times the summed k-points by at most 3% (but one bare face's by 7%), and a deeper and finer relaxation by at most 6%. Cells 1.5 times as wide moved it by at most 3% for four rough faces and by +13% for an oxidised one, and raised four lone adsorbates' cross-sections by 0 to 23%. A smearing of 0.2 eV can itself change a face's reflections. Quantum wave packets, in tight-binding models fitted to DFT, were run on wide unrelaxed films 4 to 10 nm thick, with a lifetime of 15 fs. Their rise over the bulk's resistivity was the following multiple of this model's for the same finite film: 1.07 to 1.4 for rough Cu(111) and Cu(100), 1.4 to 1.6 for rough Rh(111), 1.6 to 2.4 for rough Mo(100), 0.8 to 0.9 for flat Cu(111), 1.2 to 1.3 for flat Rh(111), and 1.6 to 1.9 for flat Mo(100). On flat Cu(100) they gave a rise of 2 to 4%, where this model gives under 0.5%."], "members": [{"member": "flat and bare", "r²SCAN": 0.199, "PBEsol": 0.201, "LAK": 0.203}, {"member": "about 8 F atoms on each nm², laid at random and annealed", "r²SCAN": 0.572, "PBEsol": 0.567, "LAK": 0.575}, {"member": "about 8 H atoms on each nm², laid at random and annealed", "r²SCAN": 0.94, "PBEsol": 0.908, "LAK": 0.954}, {"member": "about 8 N atoms on each nm², laid at random and annealed", "note": "Of the 7 atoms that were laid on each sample, only 5 and 5 stayed.", "r²SCAN": 0.87, "PBEsol": 0.883, "LAK": 0.862}, {"member": "about 8 O atoms on each nm², laid at random and annealed", "note": "Its two samples' drift_lost differs by 0.07.", "r²SCAN": 0.743, "PBEsol": 0.739, "LAK": 0.752}], "agreement": {"margin": 0.02, "all methods": {"on_each_member's_sign": {"agree": 5, "disagree": 0}, "on_each_pair's_order": {"agree": 10, "disagree": 0}}, "PBEsol against r²SCAN": {"on_each_member's_sign": {"agree": 5, "disagree": 0}, "on_each_pair's_order": {"agree": 10, "disagree": 0}, "mean_difference": -0.0052, "mean_absolute_difference_as_percent_of_the_mean_size": 1.7, "mean_absolute_difference_in_changes_between_members_as_percent_of_their_mean_size": 5.4}, "LAK against r²SCAN": {"on_each_member's_sign": {"agree": 5, "disagree": 0}, "on_each_pair's_order": {"agree": 10, "disagree": 0}, "mean_difference": 0.0044, "mean_absolute_difference_as_percent_of_the_mean_size": 1.1, "mean_absolute_difference_in_changes_between_members_as_percent_of_their_mean_size": 2.8}}}]}